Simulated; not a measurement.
{"formula": "Rh5GaAl2", "space_group": "Pbam", "property": "relaxed structure and formation energy", "method": {"name": "r²SCAN", "program": "dft", "known_error": "On alloys and other crystals with few anions or none in our tests, it missed measured formation enthalpies by 0.05 eV per atom and volumes by 1.5% on average. Its competing phases and elements may have used any of our builds. Put on one zero, their energies agreed within 0.13 meV per atom in nine of ten, but about one magnetic run in fifty ended in another state."}, "notes": ["A learned potential took the relaxation's first steps, and DFT finished it. No distortion of lower symmetry was looked for, except any that an order of spins or orbitals brings, so the crystal may be unstable against one.", "The hull is built from a list of measured and predicted phases of these elements, in the same method. Most of those were relaxed by a learned potential and then loosely by DFT, which in a few left the potential's cell as it was.", "In our tests the cohesive energies of 22 transition metals missed by 0.4 eV per atom on average, and a compound carries its elements' errors in proportion.", "The states at the Fermi level are averaged over about 0.1 eV.", "A label such as Rh1 counts that element's sites, in the structure's order.", "The formation energy is relative to fcc Rh, α-Ga and fcc Al.", "Our list of phases has no other structure of this formula, so none was compared."], "structure": {"cell": {"a": 5.233, "b": 10.07, "c": 4.116}, "sites": [["Rh", "2a", 0, 0, 0], ["Rh", "4g", 0.1388, 0.2677, 0], ["Rh", "4h", 0.1668, 0.6133, 0.5], ["Ga", "2c", 0, 0.5, 0], ["Al", "4h", 0.146, 0.8664, 0.5]], "relaxed_in": "r²SCAN", "before_relaxation": {"source": "a calculated one from the Alexandria database", "space_group": "Pbam", "cell": {"a": 5.293, "b": 10.167, "c": 4.148}, "sites": [["Rh", "2a", 0, 0, 0], ["Rh", "4g", 0.1393, 0.2678, 0], ["Rh", "4h", 0.1673, 0.613, 0.5], ["Ga", "2c", 0, 0.5, 0], ["Al", "4h", 0.1448, 0.8654, 0.5]]}}, "values": {"formation_energy_eV_per_atom": -0.741, "energy_above_hull_meV_per_atom": 25, "cohesive_energy_eV_per_atom": 5.39, "band_gap_eV": 0.0, "states_at_fermi_level_per_eV_per_atom": 0.56, "unenhanced_sommerfeld_coefficient_mJ_per_K2_per_mol_of_atoms": 1.32, "density_g_per_cm3": 9.77, "volume_Å3_per_atom": 13.56, "magnetic_order": "none", "dimensions_of_bonding": 3, "is_polar": false, "nearest_neighbours_Å": {"Rh–Ga": 2.45, "Rh–Al": 2.52}, "neighbours": {"Rh1": "4 Al at 2.57 Å, 2 Ga at 2.62 Å and 8 Rh (2 at 2.79, 4 at 2.93 and 2 at 3.01 Å)", "Rh2": "1 Ga at 2.45 Å, 4 Al (2 at 2.55 and 2 at 2.88 Å) and 8 Rh at 2.64 to 3.01 Å", "Rh3": "2 Ga at 2.51 Å, 4 Al at 2.52 to 2.73 Å and 7 Rh (2 at 2.77, 3 at 2.87 and 2 at 2.93 Å)", "Ga": "8 Rh (2 at 2.45, 4 at 2.51 and 2 at 2.62 Å) [cube]", "Al": "10 Rh at 2.52 to 2.88 Å"}, "shortest_distances_of_other_pairs_Å": {"Ga–Al": 3.08, "Al–Al": 3.09}, "lowest_mixture_of_other_formulas": [{"formula": "RhAl", "space_group": "Pm-3m", "share_of_atoms": 0.5, "formation_energy_eV_per_atom": -1.167, "structure_is_from": "the Materials Project"}, {"formula": "Rh2Ga", "space_group": "Pnma", "share_of_atoms": 0.375, "formation_energy_eV_per_atom": -0.487, "structure_is_from": "Alexandria"}, {"formula": "Rh", "share_of_atoms": 0.125}], "energy_above_that_mixture_meV_per_atom": 25}, "notes_on_the_results": {"notes": ["No lower state came from starting with parallel or opposed spins."]}, "run_times": {"relaxation_and_ground_state": ["The learned potential PET-MAD, first guess at the structure, which DFT may not use (16 atoms): 13 s on 4 vCPUs (AMD EPYC).", "r²SCAN single point, 2 runs (16 atoms): 17 s (168 k-points, light settings) and 23 s (48 k-points, spin-polarised) on 4 vCPUs (AMD EPYC).", "r²SCAN single point, 10 runs (16 atoms): from 10 s to 19 s (both of those: 168 k-points, spin-polarised, light settings) on 16 vCPUs (AMD EPYC), summing to 2.1 min.", "r²SCAN relaxation (16 atoms, 180 k-points, 5 steps): 17 s on 16 vCPUs (AMD EPYC).", "r²SCAN single point with band energies (16 atoms, 210 k-points, bands at 197 k-points): 14 s on 16 vCPUs (AMD EPYC).", "Together these used 45 vCPU-minutes."]}}